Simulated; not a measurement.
{"film": "amorphous In–Ga–Zn oxide (In:Ga:Zn = 2:2:1)", "defect": "one added H", "method": "Plane-wave PAW DFT in VASP 6.6.1, with the potentials In_d, Ga_d_GW, Zn, O and H, at 450 eV, in a periodic amorphous cell of about 72 metal atoms, made self-consistent at the one k-point (¼, ¼, ¼). Each run begins with a rough one in PBEsol, which in a charged cell gives a BRMIX warning, as it starts from neutral atoms. Every run is a single point at a structure that r²SCAN relaxed in our DFT code, in a cell that a learned potential had quenched. A defect's structure is a minimum from a search about one site. It needn't be the lowest there, nor its charge the stable one. The cell has one defect for about 100 O, and a uniform background cancels any charge. Its O are matched to the perfect film's by the least movement, which also names any vacant site, and a distance from the defect is from the nearest of that site and its H. r²SCAN and LAK are meta-GGAs, and HSE06 is a screened hybrid. A quadrupole coupling, as NMR sees it, is C_Q = eQV_zz/h, where V_zz is the largest principal value in size of the electric field gradient at the nucleus, with the atoms at rest and no spin. η is that tensor's asymmetry, from 0 to 1, and near 1 the sign of C_Q means little. Q is 2.85783 for ²H, −25.58 for ¹⁷O, 772 for ¹¹⁵In, 107 for ⁷¹Ga and 122 for ⁶⁷Zn, in mb (Pyykkö, Mol. Phys. 116, 1328, 2018), the last good to 8%. The cores are frozen, so their polarisation is left out. The atoms described are any H, any hydroxyl's O, the nearest metal to any H on metal and, where electrons are trapped, the nearby metal or pair of metals whose spheres gain most s electrons in r²SCAN. Beside an H, those must also match the metals that hold the electrons in our DFT code. If that leaves no O or no metal, the most changed one is added, which is that within 4 Å whose 1s level the defect moves most, up or down. In, Ga and Zn count as bonded to O within 2.65, 2.35 and 2.5 Å, and to H within 2.45, 2.2 and 2.25, and H to O within 1.3.", "film's_making": "The film is modelled by 8 cubic, periodic and stoichiometric cells of 168 atoms, with no surface and no hydrogen of their own. A learned potential cooled each from a melt, at 10 K/ps from 1,900 to 700 K, at no pressure. r²SCAN relaxed the cells to zero pressure, though a cube keeps a shear stress of about 1 GPa, and aged them: it put a vacancy (neutral, and +2) or a proton at each O, or a hydride beside each metal atom, relaxed, undid that and relaxed again, and kept any form that was over 0.04 eV lower with no O–O or metal–metal bond. A wider search can still find lower ones. A sputtered or ALD film isn't made so, and its structure may differ.", "known_errors": "Against PySCF's r²SCAN with all electrons in 11 small molecules, the gradients at In, Ga and Zn were on average 10 to 12% too small with the usual potentials, and 2 to 4% with semicore ones, which free the next s and p shells. With either they were about 4% too small at O, and 3% too large at H. In four cells of amorphous InGaZnO₄, semicore potentials raised In's by 10%, Ga's by 9% and Zn's by 4%. No value here is corrected for that. In five defects' cells with the usual potentials, a cutoff of 600 eV or four k-points moved an element's in r²SCAN by under 1% on average. No larger cell was tried, and no second code has repeated a film.", "lab_check": "Against seven measured couplings of Zn, Ga and O in crystalline oxides and hydroxides, r²SCAN's median miss was 20%, which misses our bar of 15%, LAK's 20% and HSE06's 18%. r²SCAN's were 20 to 26% too small at three Ga, 43% at the one Zn, and up to 17% too large at three O. With semicore potentials, which we tried afterwards, its median miss was 18%. We found none at In or H, or in a film.", "series": "Quadrupole couplings: added H atoms in amorphous In–Ga–Zn oxide (In:Ga:Zn = 2:2:1)", "cell": {"name": "cell 1, site 86", "atoms_with_no_defect": "In28 Ga28 Zn14 O98", "side_Å": 12.92, "film's_density_g/cm³": 5.88}, "charge": "+1", "hydrogen_is": "a hydroxyl", "atoms_within_4_Å_of_the_defect_or_described_below,_by_their_numbers_in_this_cell,_xyz_in_Å": "H 168: 0.00 0.00 0.00; O 122: 0.26 -0.69 0.68; O 94: -0.60 1.13 -0.98; Ga 39: 2.04 -0.47 1.00; Ga 54: -1.72 1.76 0.45; Ga 52: -1.54 0.02 -2.06; In 12: -0.34 -2.65 -0.01; O 157: -1.67 -1.72 -1.45; O 159: -0.15 2.93 0.75; O 70: 3.01 -0.57 -0.57; O 98: -3.11 0.21 0.11; O 126: 2.31 2.02 -0.92; O 139: 0.91 -2.47 -1.87; O 88: -2.00 1.49 2.23; O 114: 2.54 1.00 1.95; In 21: 0.52 3.19 -1.26; Ga 35: 2.84 0.59 -1.93; O 74: -2.33 -2.62 1.07; Ga 40: -3.35 -1.59 -0.22; In 0: 1.27 2.69 2.30; Zn 69: 0.69 -1.45 -3.52; O 120: 2.88 -2.02 1.64; O 112: -1.34 -1.18 3.45; O 86: 0.38 -3.28 2.08; O 91: -0.88 -0.14 -3.84; O 82: 1.92 0.18 -3.47", "about_this_form": ["A wider search in r²SCAN has since found a lower form at this site and charge.", "The film doesn't go back once this defect is undone, so its changes include a lasting rearrangement."], "nuclei": [{"nucleus": "²H of atom 168", "is": "a hydroxyl's H", "neighbours_(and_how_many_O_each_metal_has)": "nearest O at 1.004 and 1.61 Å; its O has Ga at 1.83 Å (4 O), In at 2.16 Å (6 O)", "C_Q_MHz": {"r²SCAN": 0.18, "LAK": 0.177, "HSE06": 0.18}, "η": {"r²SCAN": 0.09, "LAK": 0.09, "HSE06": 0.09}}, {"nucleus": "¹⁷O of atom 122", "is": "a hydroxyl's O", "neighbours_(and_how_many_O_each_metal_has)": "Ga at 1.83 Å (4 O), In at 2.16 Å (6 O); H at 1.004 Å", "from_the_defect_Å": 1.0, "in_the_perfect_film": "Ga at 1.81 Å (4 O), Ga at 1.92 Å (5 O), In at 2.18 Å (6 O)", "moved_from_there_Å": 0.23, "in_the_perfect_film_in_r²SCAN": {"C_Q_MHz": 6.1, "η": 0.15}, "C_Q_MHz": {"r²SCAN": 5.46, "LAK": 5.3, "HSE06": 5.61}, "η": {"r²SCAN": 0.61, "LAK": 0.72, "HSE06": 0.59}}, {"nucleus": "¹¹⁵In of atom 0", "is": "the most changed metal within 4 Å", "neighbours": "O at 2.10, 2.11, 2.13, 2.14 and 2.28 Å; nearest metal Zn at 3.10 Å", "from_the_defect_Å": 3.76, "in_the_perfect_film": "O at 2.07, 2.09, 2.10, 2.13 and 2.31 Å; nearest metal Zn at 3.07 Å", "moved_from_there_Å": 0.13, "in_the_perfect_film_in_r²SCAN": {"C_Q_MHz": -224, "η": 0.75}, "C_Q_MHz": {"r²SCAN": -164, "LAK": -164, "HSE06": -174}, "η": {"r²SCAN": 0.96, "LAK": 0.96, "HSE06": 0.96}}], "other_atoms_within_4_Å": {"columns": "the atom (and its neighbours), its distance from the defect in Å, C_Q in MHz in the perfect film in r²SCAN, the same here in r²SCAN, LAK and HSE06, and η here in r²SCAN", "rows": ["O 94 (InGa2) 1.61 4.97 3.11 2.92 3.26 0.91", "Ga 39 (4 O) 2.32 16.7 14.4 14.4 14.9 0.54", "Ga 54 (5 O) 2.50 -28.5 -21.8 -21.9 -22.7 0.47", "Ga 52 (4 O) 2.57 21.5 18.0 18.1 18.6 0.34", "In 12 (6 O) 2.67 137 -183 -180 -192 0.62", "O 157 (InGa2Zn) 2.80 -3.32 -3.26 -3.16 -3.36 0.63", "O 159 (In2GaZn) 3.03 3.20 -3.28 -3.16 -3.40 0.74", "O 70 (InGa2) 3.12 5.11 4.99 4.65 5.21 0.74", "O 98 (Ga2Zn) 3.12 4.33 4.35 4.04 4.54 0.93", "O 126 (InGa2) 3.20 5.58 5.43 5.15 5.60 0.34", "O 139 (InGaZn) 3.23 6.45 6.27 5.87 6.51 0.34", "O 88 (InGaZn) 3.35 4.79 4.92 4.46 5.12 0.81", "O 114 (InGaZn) 3.36 5.37 5.82 5.44 6.00 0.40", "In 21 (6 O) 3.47 -222 -201 -198 -210 0.53", "Ga 35 (4 O) 3.49 23.9 19.6 19.4 20.1 0.88", "O 74 (In3Ga) 3.67 -3.24 -3.33 -3.23 -3.42 0.88", "Ga 40 (5 O) 3.71 12.2 -8.3 -8.4 -8.7 0.98", "Zn 69 (4 O) 3.87 27.0 26.8 27.3 27.2 0.18", "O 120 (In2GaZn) 3.88 -2.50 -2.81 -2.71 -2.92 0.49", "O 112 (In2Ga) 3.88 6.56 6.59 6.16 6.82 0.33", "O 86 (In2Ga) 3.91 5.17 5.43 5.09 5.65 0.38", "O 91 (In2GaZn) 3.94 -3.54 3.79 3.61 3.94 0.97", "O 82 (InGaZn) 3.97 4.97 5.19 4.83 5.42 0.08"]}, "run_times": ["r²SCAN ground state, with core levels and field gradients, in VASP, 2 runs (168 to 169 atoms): 741 to 822 s each on 16 vCPUs (AMD EPYC, Intel Xeon).", "LAK ground state, with core levels and field gradients, in VASP (169 atoms): 1,257 s on 16 vCPUs (Intel Xeon).", "HSE06 ground state, with core levels and field gradients, in VASP (169 atoms): 3,037 s on 16 vCPUs (Intel Xeon)."]}